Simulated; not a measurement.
{"formula": "Sr2CaIn2As4", "space_group": "C2/m", "property": "refractive index and optical absorption", "method": {"name": "r²SCAN+rVV10 by independent particles, moved to HSE06's gap, without excitons, local fields, phonons or spin–orbit coupling", "program": "dft", "known_error": "In our tests on 54 crystals with direct gaps over 1.2 eV, it missed the refractive index measured below the gap by 3% on average, while Abbe numbers were about a quarter too high, and absorption near the edge was often only half the measured."}, "notes": ["Coordinates of k are in the reciprocal axes of the conventional cell."], "caution": "The crystal's structure or ground state is in some doubt; see the notes after the results.", "structure": {"cell": {"a": 16.069, "b": 4.22, "c": 7.514, "beta": 108.08}, "sites": [["Sr", "4i", 0.1218, 0, 0.5473], ["Ca", "2a", 0, 0, 0], ["In", "4i", 0.3331, 0, 0.0019], ["As", "4i", 0.2174, 0, 0.2253], ["As", "4i", 0.4797, 0, 0.2697]], "relaxed_in": "r²SCAN+rVV10", "starting_structure": "a calculated one from the Alexandria database"}, "values": {"refractive_index_at_long_wavelengths": 3.34, "electronic_permittivity": 11.2, "refractive_index_at_589_nm": 3.78, "refractive_index_at_589_nm_by_polarisation": {"at 8° from c": 3.8, "along b": 3.6, "nearly perpendicular to the bc plane": 4.03}, "birefringence_at_long_wavelengths": 0.483, "birefringence_at_589_nm": 0.435, "abbe_number": null, "onset_of_direct_absorption_at_1_per_μm_eV": 1.01, "onset_above_band_gap_eV": 0.28, "onset_of_direct_absorption_at_10_per_μm_eV": 1.88, "direct_absorption_at_589_nm_per_μm": 19, "efficiency_of_an_ideal_solar_cell_0.5_μm_thick_by_direct_absorption_percent": 18.9}, "ground_state": {"method": "r²SCAN+rVV10", "program": "dft", "energy_above_hull_meV_per_atom": 60, "magnetic_order": "none"}, "notes_on_the_results": {"notes": ["Every transition is moved up by 0.29 eV, which makes the least direct gap 0.93 eV, as in HSE06. The band gap in HSE06 is 0.73 eV, and without phonons nothing is absorbed between the two.", "The transition across r²SCAN+rVV10's least direct gap, at the zone-boundary point k = (1, 0, −0.5), is weak: its Kane energy 2|p|²/m is 0.69 eV, as a mean over polarisations. The first transition at that point whose mean Kane energy is 1 eV or more lies 1.43 eV higher.", "Some polarisation reaches 1 per μm at 0.94 eV, and at 1.61 eV all of them do, a spread of 0.67 eV. The first polarisation lies along b and the last at 3° from a, 90° apart.", "Up to 8 eV, the mean ε₂, smoothed by 0.1 eV, has a peak of 16 at 3.6 eV.", "Light of 589 nm lies above the direct gap, so the index there is the real part of a complex one, which we haven't tested and which can change fast with the wavelength. The mean index doesn't rise from 656 nm to 486, where it is 4.29 and 3.84, so it has no Abbe number.", "Sunlight (AM1.5G) offers 59.0 mA/cm² above the band gap of 0.73 eV, of which a film 500 nm thick on a mirror, with no reflection at its front, absorbs 46.1 by direct transitions. With only the radiative loss of a perfect absorber with that gap, a film's efficiency would be 18.9%.", "The onsets share the error of HSE06's gap. In our tests on 27 semiconductors to which it gave under 1 eV, HSE06 missed the measured gap by 0.2 eV on average.", "The remaining notes are on the crystal's structure and ground state.", "In r²SCAN+rVV10, a gap as narrow as this crystal's is often half the real one, or less."]}, "run_times": {"this_property": ["HSE06 single point with band energies (9 atoms, 80 k-points, bands at 5 k-points): 40 s on 16 vCPUs (AMD EPYC).", "r²SCAN+rVV10 single point with independent-particle optics (9 atoms, 160 k-points, 80-point k-mesh for the optics, 117 bands, k·p interpolation between the k-points): 73 s on 4 vCPUs (AMD EPYC).", "r²SCAN+rVV10 single point with independent-particle optics (9 atoms, 160 k-points, 1 k-point for the optics, 30 empty bands): 38 s on 4 vCPUs (AMD EPYC).", "Together these used 18 vCPU-minutes."]}}